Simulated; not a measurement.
{"formula": "Au2Ge2Bi", "space_group": "I4/mmm", "property": "orbital make-up of the electronic states", "method": {"name": "r²SCAN, with Löwdin's projections of the states", "program": "our DFT code", "known_error": "In our tests on 61 crystals, our DFT code and VASP agreed within 0.05 eV on a centre and 1 point on a share nine times in ten, but another choice of orbitals often changes a share by 10 to 60% of itself, and typically moves a centre by 0.1 eV, or by 0.3 for an early metal's d and 0.7 for a metal's p."}, "notes": ["Our DFT code projects the states on free atoms' orbitals, made orthogonal by Löwdin's method, and our own script averages over energy, so counts and shares are approximate.", "A shell's centre is the mean energy of the middle 80% of its filled states, over all its element's atoms, and its marks are the means around their 10% and 90% points. Its count includes its share of the bonds, so a formally empty shell has one too.", "Energies are from the Fermi level, and states are counted down to −12 eV, or −17 for Ge 4s, Ge 4p, Bi 6s and Bi 6p. A shell may have gaps between its marks, so its centre is a mean and needn't be a level. Weight in a distant band can pull a mark far out, and the centre too.", "Densities of states are of both spins, and are converged to about 5%, except beside narrow peaks and in dips. Those at the Fermi level are averaged over about 0.1 eV, so beside a steep edge they take in its tail.", "The rest of the states lies in shells that aren't named, such as most elements' outer s, or in no orbital, as between the atoms. Most metals' empty p shells aren't projected on, so their neighbours' counts and shares take in part of that weight.", "These states are calculated without spin–orbit coupling, which would split Au 5d and Bi 6p."], "values": {"filled_shells": {"Au 5d": {"electrons_per_atom": 9.6, "centre_eV": -5.1, "lower_mark_eV": -6.4, "upper_mark_eV": -3.3}, "Ge 4s": {"electrons_per_atom": 1.7, "centre_eV": -8.0, "lower_mark_eV": -11.5, "upper_mark_eV": -1.6}, "Ge 4p": {"electrons_per_atom": 2.6, "centre_eV": -4.12, "lower_mark_eV": null, "upper_mark_eV": -0.7}, "Bi 6s": {"electrons_per_atom": 2.0, "centre_eV": -10.88, "lower_mark_eV": -12.1, "upper_mark_eV": -5.5}, "Bi 6p": {"electrons_per_atom": 3.0, "centre_eV": -2.93, "lower_mark_eV": -6.5, "upper_mark_eV": -0.5}}, "states_at_the_fermi_level_per_eV_per_atom": 0.34, "mean_states_per_eV_per_atom_in_ranges_from_the_fermi_level": {"−1.5 to 0 eV": 0.45, "−0.3 to 0 eV": 0.31, "0 to 0.3 eV": 0.37, "0 to 1.5 eV": 0.4}, "shares_at_the_fermi_level_percent": {"Bi 6p": 36, "Ge 4p": 32, "Au 5d": 11, "Ge 4s": 9, "Bi 6s": 1, "the rest": 10}, "states_at_the_fermi_level_per_eV_per_atom_of_its_element": {"Au 5d": 0.097, "Ge 4s": 0.081, "Ge 4p": 0.28, "Bi 6s": 0.015, "Bi 6p": 0.62}}, "structure": {"cell": {"a": 4.173, "c": 12.23}, "sites": [["Au", "4e", 0, 0, 0.3883], ["Ge", "4d", 0, 0.5, 0.25], ["Bi", "2a", 0, 0, 0]], "relaxed_in": "r²SCAN", "starting_structure": "a calculated one from the Alexandria database"}, "ground_state": {"method": "r²SCAN", "program": "our DFT code", "energy_above_hull_meV_per_atom": 172, "magnetic_order": "none"}, "notes_on_the_results": {"notes": ["Part of Ge 4p lies far down, among the s bands, which pull its lower mark down to −9.1 eV, so that isn't given as a value.", "Within 1.5 eV of the Fermi level the density of states, per eV and atom and averaged over about 0.1 eV, is highest (0.56) at −1.45 eV. Within 1.5 eV of the Fermi level it is lowest (0.29) at −0.15 eV."]}, "run_times": {"this_property": ["Our DFT code, r²SCAN single point with density of states (5 atoms, 9×9×9 k-mesh, 17×17×17 k-mesh for the density of states): 9 s on 16 vCPUs (AMD EPYC)."]}}